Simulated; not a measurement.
{"formula": "LaYTe2", "space_group": "R-3m", "property": "optical response and colour of a metal", "method": {"name": "r²SCAN+rVV10", "program": "dft", "known_error": "In our tests on 21 metals, its reflectance near 633 nm missed the measured one by 4 percentage points in the median, but by 19 to 28 in copper, TiN and AuAl₂, and in an earlier test by 38 in VN."}, "notes": ["The spectrum is that of independent particles, without local fields or spin–orbit coupling. The free electrons' damping isn't calculated, but taken as 0.1 eV. The transitions between bands are smeared by 0.1 eV, and their lifetimes, which would smooth peaks and dips, are left out.", "A reflectance is a flat surface's at normal incidence, and the colour is that of its mirror reflection in daylight. They and ε are means over polarisations. The film is free-standing and has that mean ε, and the sunlight is AM1.5G. The sphere is far smaller than the wavelength, and a value for a range is a mean over photon energy. The dip is the lowest clear local minimum from 390 to 750 nm, and its place is only rough.", "r²SCAN+rVV10 misplaces the f levels of La, so the transitions from or to them are unreliable.", "The lowest plasmon is taken as the first energy at which ε₁ rises through zero with an ε₂ under 2, or under 5 if that zero is sharp. The strongest peak of energy loss can lie far higher. Over 8 eV ε₁ often grazes zero, so the plasmon can be many eV wide, and another zero could have counted. Its energy hasn't been tested against measurement."], "structure": {"cell": {"a": 4.421, "c": 22.134}, "sites": [["La", "3a", 0, 0, 0], ["Y", "3b", 0, 0, 0.5], ["Te", "6c", 0, 0, 0.2443]], "relaxed_in": "r²SCAN+rVV10", "starting_structure": "a calculated one from the Alexandria database"}, "values": {"unscreened_plasma_energy_of_free_electrons_eV": 5.11, "least_unscreened_plasma_energy_over_polarisations_eV": 5.0, "polarisation_of_plasmon_and_onset": "none, as they are those of the mean ε", "lowest_plasmon_eV": 15.13, "interband_onset_eV": null, "reflectance_percent": {"450 nm": 11, "550 nm": 22, "633 nm": 37, "650 nm": 39}, "permittivity_at_633_nm": {"ε1": -1.4, "ε2": 3.8}, "dip_in_reflectance": {"wavelength_nm": 480, "reflectance_percent": 10}, "interband_ε2": {"0.5 eV": 8.6, "0.75 eV": 3.0, "1 eV": 2.4, "1.25 eV": 2.3, "1.5 eV": 2.8, "2 eV": 3.3, "3 eV": 1.6, "5 eV": 10}, "plasmonic_quality_−ε1/ε2_at_633_nm": 0.38, "colour_CIELAB": {"L*": 55, "a*": 16, "b*": 26, "C*": 31}, "sunlight_absorbed_by_an_opaque_piece_percent": 47, "daylight_through_a_10_nm_film_percent": 75, "width_of_hyperbolic_range_eV": 0.0, "absorption_of_a_small_sphere_in_water_um2_per_um3": {"400 to 700 nm": 24, "700 to 1350 nm": 20}, "mean_interband_ε2_from_800_to_2500_nm": 3.1}, "ground_state": {"method": "r²SCAN+rVV10", "program": "dft", "energy_above_hull_meV_per_atom": 11, "magnetic_order": "none"}, "notes_on_the_results": {"notes": ["The free electrons' plasma energy is 5.11 eV (5.0 across c and 5.3 along c). The mean ε₁ first rises through zero at 2.23 eV, but with an ε₂ of 2.7 that is too damped to count as a plasmon. With such a loss a zero counts only if its width is under a fifth of its energy, and this one's width is 0.93 eV. The lowest zero that is sharp, or has little loss, is the plasmon at 15.13 eV.", "Up to 8 eV, the mean ε₂ of the transitions between bands has local peaks of 3.6 at 1.8 eV and 10 at 5.1 eV. It is already over 1 at 0.3 eV, the lowest energy that is looked at, so no onset is given. A clear window, in which it stays under 1 just above the plasmon, is looked for only where the plasmon lies under 5 eV.", "At 633 nm, depending on the polarisation, it reflects 39% across c and 35% along c, a contrast of 4 points.", "Between 0.5 and 5 eV, a small sphere of it in water absorbs with its most prominent peak at 1.64 eV, where its cross-section for each volume is 50 μm² per μm³ and ε is −3.7 + 2.8i for the polarisation that absorbs most. The sphere's plasmon needs ε₁ near −3.5 and a small ε₂.", "From 5.62 eV to 5.77 eV, ε₁ is negative for one polarisation and positive for another, and that is the widest of several such stretches. But to count as hyperbolic it has to be larger in size than ε₂ in both, and no such range is 0.05 eV wide. Within that stretch it comes nearest at 5.72 eV, where ε is −0.11 + 7.5i across c and 0.98 + 8.6i along c."]}, "run_times": {"this_property": ["r²SCAN+rVV10 single point with independent-particle optics (4 atoms, 500 k-points, 81 bands, k·p interpolation between the k-points): 43 s on 4 vCPUs (AMD EPYC)."]}}